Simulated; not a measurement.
{"formula": "Gd2Mg3Ni2", "space_group": "Cmmm", "property": "phonon-limited electrical resistivity", "method": {"name": "Harmonic phonons and their coupling to each spin's electrons by linear response in PBEsol, without spin–orbit coupling, and then the Boltzmann equation with the spins held in the ground state's order, whose result our own script scales to the converged plasma energies", "program": "dft", "known_error": "It leaves out magnons and disorder of the spins, and in our tests it gave 0.24 to 0.79 times the measured resistivities of seven magnets that are ordered at 300 K, and Fe's current a polarisation of 21%, against 77% measured in a film (arXiv:2412.20531), but no crystal in those tests has f electrons among its bands."}, "notes": ["The mesh of phonons stands for a supercell 12 Å wide.", "The resistivity that is given without an axis is the inverse of the conductivity's mean over directions, any mean free path is a mean too, and each plasma energy a root mean square.", "Magnons and disorder of the spins are left out. They add to the resistivity and mix the two spins' currents, the more so the nearer the ordering temperature is, which isn't calculated here. PBEsol treats the f electrons of Gd as ordinary band electrons, which is wrong where they are nearly localised.", "A magnet's phonons are interpolated plainly, with no correction from the mesh for the Fermi surface, which can put λ a fifth or more off.", "These numbers are for spins that are held in order, which can itself make directions differ. If the real crystal orders only below 300 K, or not at all, then at 300 K its current isn't polarised, and any disordered moments may scatter more than the phonons do.", "It's in PBEsol since we don't run r²SCAN's linear response on magnets.", "The remaining notes are on the crystal's structure and ground state.", "r²SCAN can choose the wrong magnetic order in a metal."], "caution": "Some of these results are doubtful; see the notes after them.", "values": {"resistivity_300K_microohm_cm": 27, "resistivity_by_axis_300K_microohm_cm": {"a": 21, "b": 43, "c": 23}, "current_weighted_mean_free_path_300K_nm": 7.5, "size_of_the_currents_spin_polarisation_percent": 0, "carriers_by_spin": {"each": {"plasma_energy_eV": 2.6, "states_at_fermi_level_per_eV_per_atom": 0.3, "electron_phonon_coupling_lambda": 0.33, "transport_electron_phonon_coupling": 0.31}}}, "structure": {"cell": {"a": 3.888, "b": 21.239, "c": 3.689}, "sites": [["Gd", "4i", 0, 0.1768, 0], ["Mg", "2a", 0, 0, 0], ["Mg", "4j", 0, 0.4202, 0.5], ["Ni", "4j", 0, 0.2867, 0.5]], "relaxed_in": "r²SCAN", "starting_structure": "a calculated one from the Open Quantum Materials Database"}, "ground_state": {"method": "r²SCAN", "program": "dft", "energy_above_hull_meV_per_atom": 5, "magnetic_order": "antiferromagnetic"}, "notes_on_the_results": {"notes": ["The values aren't for the structure given, but for the one to which it relaxes again in PBEsol, where its volume is 2.7% smaller and its cell's proportions change by 6%. The moments within its atoms' spheres are 2% below the ground state's.", "The two spins conduct alike along every direction, so the current isn't polarised.", "Any mean free path isn't scaled to the converged plasma energies, and its convergence wasn't checked. With an eighth of the points on the mesh for the Fermi surface, the resistivity differs by up to 2%. For any spin that carries much of the current, the full mesh's density of states is within 3% of the converged one. The phonons' own mesh wasn't refined. At q = (0, 1, 0), q = (0, 1, 0.25), q = (0.5, 0.5, 0) and q = (0.5, 0.5, 0.25) in the reciprocal axes of the cell that is given, where a distortion would double the magnetic cell, the phonons are merely interpolated, so an instability there could be missed."]}, "run_times": {"this_property": ["PBEsol single point (14 atoms, 36 k-points, spin-polarised): 27 s on 4 vCPUs (Intel Xeon).", "PBEsol single point (14 atoms, 320 k-points, spin-polarised): 30 s on 16 vCPUs (Intel Xeon).", "PBEsol relaxation (14 atoms, 120 k-points, spin-polarised, 6 steps): 21 s on 16 vCPUs (Intel Xeon).", "PBEsol DFPT electron–phonon coupling with its ground state and Boltzmann resistivity (14 atoms, 162 k-points, 6-point q-mesh, 3,072-point fine k- and q-mesh, spin-polarised): 5.6 h on 60 vCPUs (Intel Xeon).", "Together these used 337 vCPU-hours."]}}